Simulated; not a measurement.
{"formula": "SiSe2", "space_group": "P2_1/c", "property": "point defect", "of": {"defect": "Si vacancy", "site": ["Si", "4e", 0.1616, 0.1543, 0.2789]}, "method": {"name": "HSE06 supercell at one k-point, with the atoms held where r²SCAN+rVV10 left them after a search in PBEsol, and corrected for its size", "program": "VASP 6.6.1, with our DFT code for the band gap and the permittivities, and pydefect 0.10.1 for the correction"}, "notes": ["Charges from +2 to −4 were calculated, in a supercell of 96 atoms whose images lie 13.7 Å apart. There, at one mean-value k-point, away from Γ, VASP relaxed 55 defect structures with PBEsol, and then, with r²SCAN+rVV10, the best at each charge that the defect held. A relaxation stops, often at its first step in the second functional, once it is predicted to gain under 4 meV more in the first or 8 meV in the second, and that gain is counted. One that runs out of steps may have up to 50 meV left. The size correction (after Kumagai and Oba) uses a static permittivity of 4.4 to 8.0 by axis. Of three sites it is on the one that is lowest at a charge of −4, by 0.17 and 0.62 eV in PBEsol. Its other charges were started only there, and on another site its levels may differ. Of the four sites that Si has, only three were calculated.", "VASP then ran HSE06 on six of the defect's structures and on the perfect cell, with the atoms held. Those are the states that were stable in r²SCAN or might become so, and the hybrid hasn't tested any other charge. The valence-band top is the perfect cell's highest level, moved by r²SCAN's step from its k-point to the true top, and the gap of 3.1 eV is HSE06's by our DFT code.", "The remaining notes are on the crystal's structure and ground state.", "A crystal with this formula and space group has been made, but this one began from another, predicted structure, and needn't have the same arrangement of atoms.", "The gap in r²SCAN+rVV10 is typically 20 to 30% too narrow, by our tests."], "caution": "Some of these results are doubtful; see the notes after them.", "structure": {"cell": {"a": 6.877, "b": 16.45, "c": 11.982, "beta": 90.69}, "sites": [["Si", "4e", 0.1616, 0.1543, 0.2789], ["Si", "4e", 0.1658, 0.5034, 0.2927], ["Si", "4e", 0.3355, 0.1507, 0.7227], ["Si", "4e", 0.336, 0.693, 0.2247], ["Se", "4e", 0.0888, 0.6707, 0.0996], ["Se", "4e", 0.1617, 0.0274, 0.2011], ["Se", "4e", 0.161, 0.2467, 0.1384], ["Se", "4e", 0.2236, 0.1119, 0.8938], ["Se", "4e", 0.281, 0.0347, 0.6219], ["Se", "4e", 0.3324, 0.6092, 0.3757], ["Se", "4e", 0.3379, 0.676, 0.7879], ["Se", "4e", 0.4177, 0.171, 0.3986]], "relaxed_in": "r²SCAN+rVV10", "starting_structure": "a guess, made by putting other elements into another crystal's structure, and relaxing or resizing it with learned potentials"}, "values": {"host_band_gap_eV": 3.09, "stable_charges": [2, 0, -2], "further_charges_may_be_stable": true, "transition_levels": [{"charges": "+2/0", "above_valence_band_eV": 0.03, "below_conduction_band_eV": 3.06}, {"charges": "0/-2", "above_valence_band_eV": 2.38, "below_conduction_band_eV": 0.71}]}, "ground_state": {"method": "r²SCAN+rVV10", "program": "our DFT code", "energy_above_hull_meV_per_atom": 0, "magnetic_order": "none"}, "notes_on_the_results": {"notes": ["As the Fermi level rises through the gap, the defect's charge goes from +2 to 0, then −2. (+2/0) lies 0.03 eV above the valence-band top and 3.06 eV below the conduction-band bottom. It takes more than one electron at once, but there the charge +1 lies 0.08 eV higher, so near that a negative U isn't shown. (0/−2) lies 2.38 eV above the valence-band top and 0.71 eV below the conduction-band bottom. It takes more than one electron at once, but there the charge −1 lies 0.03 eV higher, so near that a negative U isn't shown.", "Counting from the valence-band top, the study from r²SCAN+rVV10's energies, in the same gap, has (+1/0) at 0.19 eV; (0/−1) at 2.18 eV; (−1/−2) at 2.18 eV. Not all of that study's levels are settled.", "At a charge of −2, its 4 nearest Se (at first 2.28 Å away) move by up to 0.4 Å outwards and 0.6 Å inwards, and two Se have formed a bond of 2.36 Å. At a charge of 0, one Se atom nearby moves 1.0 Å, and then has 1 Si at 2.28 Å and 1 Se at 2.37 Å, while 3 other Se atoms move 0.5 to 0.8 Å, and 4 atoms have between them formed 2 Se–Se bonds of 2.37 Å. At a charge of +2, one Se atom nearby moves 2.0 Å, into the empty site, and then has 3 Se at 2.39 Å.", "At a charge of −2 or above, the vacancy's holes can bond the anions around it in many ways. So further starting structures brought those anions together, or moved one towards the empty site. The most promising new structures, if any, were also relaxed in r²SCAN+rVV10, and count where it finds them clearly lower. A still lower one isn't ruled out. That near the valence-band top, and at so high a charge, (+2/0) may not lie in the gap at all, given the error of the correction for the cell's size.", "At a charge of +2 it has in effect become Se on Si's site beside a vacancy of Se. No barrier to that change was calculated, so a plain vacancy may persist, with other levels. Only the nearest neighbours are listed, so longer bonds may be left out.", "HSE06 often makes so wide a gap too narrow, by a few tenths of an eV or, in the widest, by over 2 eV, so levels may lie further from one edge or both than is given, and one just inside the true gap may be missed."], "on_the_method": {"known_error": "This sort of defect wasn't checked systematically, but donors' levels deeper than 0.1 eV were 0.3 eV from measured ones on average, and anion vacancies' 0.5 eV."}}, "run_times": {"this_property": ["Our DFT code, r²SCAN single point, 2 runs (48 atoms): 16 s (8 k-points) and 29 s (36 k-points) on 16 vCPUs (AMD EPYC).", "Our DFT code, r²SCAN single point with band energies, 3 runs (48 atoms): from 18 s (20 k-points, bands at 4 k-points) to 36 s (8 k-points, bands at 28 k-points) on 16 vCPUs (AMD EPYC), summing to 75 s.", "Our DFT code, HSE06 single point with band energies (48 atoms, 4 k-points, bands at 1 k-point): 6.7 min on 32 vCPUs (Intel Xeon).", "Our DFT code, r²SCAN DFPT Γ-point phonons, permittivity and Born charges with their ground state (48 atoms, 12 k-points, 24-point k-mesh for the density and further k-points of its own for the field's response): 7.5 min on 16 vCPUs (AMD EPYC).", "pydefect, finite-size charge corrections, 58 runs: 2 to 4 s each on 4 vCPUs, summing to 2.4 min.", "Its runs, timed or not, include those on the perfect crystal, and the semilocal search for the defect's structures."]}}